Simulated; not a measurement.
{"film": "amorphous SiOCN with 11% H", "guest": "Nb", "method": "Plane-wave PAW DFT in our DFT code, at Γ, in fixed periodic cells with one added atom of the guest. Many starts were proposed by a learned potential, and r²SCAN found every structure here, with a cutoff of 330 eV, coarse grids and a held total spin. Energies are single points at those structures, with a free spin and the program's search for lower electronic states, in r²SCAN, r²SCAN+rVV10 and PBEsol at 570 eV, and in HSE06 and DD-PBE0 at 510 eV. (The cutoffs are smooth, and the program's warnings quote their upper ends, 10% higher.) Another method may prefer another site, spin or path than r²SCAN's. DD-PBE0 is PBE0 with 1/ε∞ of exact exchange, here 0.36. A full shell with a wide gap was tested for a magnetic state only in r²SCAN. There is no spin–orbit coupling, and no thermal or zero-point term. A cell's highest filled and lowest empty Kohn–Sham levels are given where they lie at the guest, shifted for its images, which can put them outside the gap.", "cells": "The film is modelled by 5 periodic cells, with no surface, which were chosen from 12 for a low energy and a wide gap. Each was built from chosen groups, with no dangling bond, by Wooten, Winer and Weaire's bond switching on our own rough springs, at a chosen 2.25 g/cm³, so its chemistry is assumed, and a deposited film has more defects. The learned potential PET-MAD-S 1.6 then relaxed each, with or without a brief anneal, and kept whichever of 40 or more local disturbances lowered it, and r²SCAN+rVV10 relaxed it to zero stress. This record uses 3 of them.", "check_against_measurements": "We found no measured energy of solution or charge level to check these against. Ten ions' bonds in silica, two silicate glasses and As₂Se₃ were a mean of 3.7% from those in X-ray absorption, and mostly too long, which missed our mark of 3%. The measured ions have compensating charges nearby, which these lack, and six are in a glass of another composition.", "known_errors": "Cells scatter by a median 0.14 eV, and in 10 trials another seed's first search moved the stablest energy by a mean of 0.15 eV (each about 6% of a typical one), and at worst by 0.65 eV. In cells four times as large, 9 energies at charge +1 moved by a mean of 0.02 eV (about 1%), 16 at +2 by 0.10 eV (2%), and 10 at higher charges by 0.25 eV (5%), and at worst by 0.53 eV. About a tenth of charged sites have a potential that is centred away from the guest, and can be further off. VASP's r²SCAN, at the same structures, differed from 21 energies of solution by a mean of 0.04 eV (1.5%). A search twice as hard found a site over 0.1 eV lower for 16 of 81 charges, and ended that much higher for 3. Real films have rarer and deeper sites, and other defects, than a few small cells do, and their density may differ.", "film_alone": {"atoms_in_a_cell": {"Si": 40, "O": 40, "N": 18, "C": 10, "H": 14}, "density_g_per_cm3": 2.35, "r²SCAN_permittivity_at_Γ_as_a_median_of_three_cells": {"static": 4.79, "optical": 2.75}, "gap_at_Γ_eV": {"r²SCAN": 4.75, "r²SCAN+rVV10": 4.66, "PBEsol": 4.15, "HSE06": 5.63, "DD-PBE0": 7.36}}, "definitions": "An energy of solution is that of moving one atom from its own crystal (bcc Nb, relaxed in each semilocal method on a dense mesh), or from the vacuum, to the lowest site found in a cell. Any electrons go to or from the middle of that method's gap. A real contact sets another Fermi level, and each eV higher adds the charge × 1 eV, so a negative energy needn't mean that the metal dissolves. A charge is the whole cell's, and needn't be the guest's oxidation state. Its images are corrected by Kumagai and Oba's scheme. Charges from 0 to +3 were tried. A learned potential relaxed over 100 starts in a cell, in its voids and its bonds, and at each charge r²SCAN relaxed the lowest few and some others. The guest replaces no atom, so a slow reaction with the film could end lower. A charge has values only if r²SCAN leaves no loose electron, hole or spin in the film in at least half of the cells, though the film's own bonds may take up or give a pair of electrons. A level under 0 or over the gap lies in a band. Two of the film's atoms count as bonded up to 0.33 Å over their covalent radii's sum, unless both are Si, Ge, B or P and they share two or more N, O or C neighbours. A bond is listed as broken or made only if their distance also changes by over 0.5 Å, and a metal's contacts with metals, Si or Ge aren't listed.", "stablest_charge_at_mid-gap": {"r²SCAN": "0", "r²SCAN+rVV10": "0", "PBEsol": "0", "HSE06": "0", "DD-PBE0": "+1"}, "references'_moments_μB": {"the_free_atom": 5.0}, "mean_charge_levels_over_the_valence_edge_eV": {"r²SCAN": {"+3/+2": 0.37, "+2/+1": 0.96, "+1/0": 2.06}, "r²SCAN+rVV10": {"+3/+2": 0.36, "+2/+1": 0.98, "+1/0": 2.07}, "PBEsol": {"+3/+2": 0.36, "+2/+1": 0.89, "+1/0": 1.62}, "HSE06": {"+3/+2": 1.06, "+2/+1": 1.63, "+1/0": 2.79}, "DD-PBE0": {"+3/+2": 1.96, "+2/+1": 2.58, "+1/0": 3.89}}, "methods_agree_on": {"the_stablest_charge": false, "the_sign_from_its_crystal": true, "the_sign_from_the_free_atom": true}, "by_charge": {"+1": {"r²SCAN_lowest_sites": {"cell 1": {"charge_correction_in_that_eV": 0.33, "film's_bonds_changed": {"broken": {"N–H": 1}}, "neighbours_Å": "H 1.74, N 2.10, O 2.18, O 2.29, O 2.31, N 2.91", "guest's_Bader_charge_e": 1.77, "cell's_moment_μB": 2.0, "guest's_Hirshfeld_moment_μB": 1.64, "highest_filled_level": {"over_the_film's_valence_edge_eV": 1.54, "share_on_the_guest": 0.68}, "lowest_empty_level": {"over_the_film's_valence_edge_eV": 3.06, "share_on_the_guest": 0.63}}, "cell 2": {"from_its_crystal_eV": 2.86, "charge_correction_in_that_eV": 0.36, "film's_bonds_changed": {"broken": {"N–H": 1}}, "guest's_Bader_charge_e": 1.75, "cell's_moment_μB": 2.0, "guest's_Hirshfeld_moment_μB": 1.69, "highest_filled_level": {"over_the_film's_valence_edge_eV": 0.91, "share_on_the_guest": 0.66}, "lowest_empty_level": {"over_the_film's_valence_edge_eV": 2.49, "share_on_the_guest": 0.65}}, "cell 3": {"charge_correction_in_that_eV": 0.34, "film's_bonds_changed": {"broken": {"Si–O": 3}, "made": {"Si–O": 1}}, "guest's_Bader_charge_e": 2.12, "cell's_moment_μB": 2.0, "guest's_Hirshfeld_moment_μB": 1.0, "highest_filled_level": {"over_the_film's_valence_edge_eV": 1.08, "share_on_the_guest": 0.45}, "lowest_empty_level": {"over_the_film's_valence_edge_eV": 2.26, "share_on_the_guest": 0.33}}}}, "+2": {"mean_from_its_crystal_eV": {"r²SCAN": 4.05, "r²SCAN+rVV10": 3.88, "PBEsol": 4.35}, "mean_from_the_free_atom_eV": {"r²SCAN": -2.37, "r²SCAN+rVV10": -2.88, "PBEsol": -3.36, "HSE06": -2.5, "DD-PBE0": -2.63}, "r²SCAN_lowest_sites": {"cell 1": {"charge_correction_in_that_eV": 1.28, "film's_bonds_changed": {"broken": {"N–H": 1}}, "neighbours_Å": "H 1.74, N 1.95, O 2.15, O 2.19, O 2.26, N 2.39", "guest's_Bader_charge_e": 2.15, "cell's_moment_μB": 1.0, "guest's_Hirshfeld_moment_μB": 0.84, "highest_filled_level": {"over_the_film's_valence_edge_eV": -0.3, "share_on_the_guest": 0.67}, "lowest_empty_level": {"over_the_film's_valence_edge_eV": 1.23, "share_on_the_guest": 0.6}}, "cell 2": {"from_its_crystal_eV": 4.31, "charge_correction_in_that_eV": 1.37, "film's_bonds_changed": "none", "neighbours_Å": "O 2.24, O 2.26, N 2.35, N 2.38", "guest's_Bader_charge_e": 1.51, "cell's_moment_μB": 3.0, "guest's_Hirshfeld_moment_μB": 2.49, "highest_filled_level": {"over_the_film's_valence_edge_eV": -0.05, "share_on_the_guest": 0.77}, "lowest_empty_level": {"over_the_film's_valence_edge_eV": 2.07, "share_on_the_guest": 0.67}}, "cell 3": {"charge_correction_in_that_eV": 1.38, "film's_bonds_changed": {"broken": {"Si–O": 3}, "made": {"Si–O": 1}}, "neighbours_Å": "O 1.88, O 1.90, O 1.95, O 2.31, Si 2.54", "guest's_Bader_charge_e": 2.34, "cell's_moment_μB": 1.0, "guest's_Hirshfeld_moment_μB": 0.59, "highest_filled_level": {"over_the_film's_valence_edge_eV": -0.61, "share_on_the_guest": 0.49}, "lowest_empty_level": {"over_the_film's_valence_edge_eV": 0.48, "share_on_the_guest": 0.39}, "atoms_within_3.6_Å_of_the_guest_xyz": "O 0.03 -1.23 1.42; O -1.79 0.50 -0.39; O 0.36 1.69 -0.90; O 2.04 0.87 0.64; Si -0.54 -1.33 -2.09; Si 1.72 2.28 -0.25; H -1.41 2.60 0.49; Si -2.83 0.70 -1.61; O -2.70 -1.80 0.77; O -1.94 -0.57 -2.77; H -1.52 2.17 2.21; Si 0.02 -2.54 2.45"}}}, "+3": {"mean_from_its_crystal_eV": {"r²SCAN": 6.06, "r²SCAN+rVV10": 5.85, "PBEsol": 6.07}, "r²SCAN_lowest_sites": {"cell 1": {"charge_correction_in_that_eV": 2.84, "film's_bonds_changed": {"broken": {"Si–O": 1, "Si–N": 1}, "made": {"Si–N": 1, "Si–O": 1}}, "guest's_Bader_charge_e": 2.07, "cell's_moment_μB": 2.0, "guest's_Hirshfeld_moment_μB": 1.67, "highest_filled_level": {"over_the_film's_valence_edge_eV": -0.41, "share_on_the_guest": 0.68}, "lowest_empty_level": {"over_the_film's_valence_edge_eV": 0.77, "share_on_the_guest": 0.67}}, "cell 2": {"from_its_crystal_eV": 6.1, "charge_correction_in_that_eV": 2.85, "film's_bonds_changed": "none", "neighbours_Å": "O 2.13, O 2.17, O 2.19, N 2.33, N 2.37, O 2.42, N 2.57", "guest's_Bader_charge_e": 1.95, "cell's_moment_μB": 2.0, "guest's_Hirshfeld_moment_μB": 1.58, "highest_filled_level": {"over_the_film's_valence_edge_eV": -1.47, "share_on_the_guest": 0.7}, "lowest_empty_level": {"over_the_film's_valence_edge_eV": 0.38, "share_on_the_guest": 0.63}}, "cell 3": {"charge_correction_in_that_eV": 2.74, "film's_bonds_changed": {"broken": {"Si–O": 3}, "made": {"Si–O": 2}}, "neighbours_Å": "O 1.85, O 1.86, O 1.95, O 2.35", "guest's_Bader_charge_e": 2.35, "cell's_moment_μB": 0, "highest_filled_level": {"over_the_film's_valence_edge_eV": -1.94, "share_on_the_guest": 0.27}, "lowest_empty_level": {"over_the_film's_valence_edge_eV": 0.29, "share_on_the_guest": 0.65}}}}}, "doubts": ["Some of these results are doubtful; see the notes after them."], "notes_on_the_results": {"doubts": ["No lower charge than the stablest was tried.", "At charge +2, the cells' sites rank quite differently in PBEsol than in r²SCAN, so the mean there is probably too high, and its levels unsure.", "At charge +3 in cell 1, the film ends 0.07 eV lower in r²SCAN once the guest is taken out again, and that gain isn't counted.", "At charge +3, the cells' sites rank quite differently in DD-PBE0 than in r²SCAN, so the mean there is probably too high, and its levels unsure."]}, "run_times": ["the guest's starting places, by geometry alone, 3 runs: 11 to 13 s each on 4 vCPUs (AMD EPYC 9755).", "relaxations with a learned potential, and not DFT, 24 runs (123 atoms): 4 to 24 s each on one shared H100.", "relaxations at each charge, in r²SCAN at the searches' cutoff, in our DFT code, 3 runs (123 atoms): 221 to 244 s each on one H100.", "single points in r²SCAN, then r²SCAN+rVV10, then PBEsol, with the search for lower states, in our DFT code, 15 runs (122 to 123 atoms): 45 to 839 s each on 8 vCPUs (AMD EPYC, AMD EPYC 9755).", "single points in HSE06, then DD-PBE0, with the search for lower states, in our DFT code, 3 runs (122 atoms): 16 to 19 s each on one H200.", "relaxations at each charge, in r²SCAN at the searches' cutoff, in our DFT code, 2 runs (123 atoms): 894 to 2,949 s each on 4 vCPUs (AMD EPYC 9755).", "single points in HSE06, then DD-PBE0, with the search for lower states, in our DFT code, 12 runs (123 atoms): 27 to 61 s each on one H100.", "relaxations of the film with the guest taken out, in r²SCAN at the searches' cutoff, in our DFT code, 3 runs (122 atoms): 408 to 817 s each on 4 vCPUs (AMD EPYC 9755).", "single points in r²SCAN, with the search for lower states, in our DFT code, 2 runs (122 atoms): 135 to 198 s each on 8 vCPUs (AMD EPYC 9755).", "the free atom in r²SCAN, in our DFT code (1 atoms): 62 s on 8 vCPUs (AMD EPYC).", "the free atom in r²SCAN+rVV10, in our DFT code (1 atoms): 88 s on 8 vCPUs (AMD EPYC).", "the free atom in PBEsol, in our DFT code (1 atoms): 135 s on 8 vCPUs (AMD EPYC).", "the free atom in HSE06, in our DFT code (1 atoms): 79 s on 8 vCPUs (AMD EPYC).", "the free atom in DD-PBE0, in our DFT code (1 atoms): 168 s on 8 vCPUs (AMD EPYC 9755).", "the guest's own crystal, relaxed in r²SCAN, in our DFT code (1 atoms): 11 s on 8 vCPUs (AMD EPYC).", "the guest's own crystal, relaxed in r²SCAN+rVV10, in our DFT code (1 atoms): 13 s on 8 vCPUs (AMD EPYC).", "the guest's own crystal, relaxed in PBEsol, in our DFT code (1 atoms): 10 s on 8 vCPUs (AMD EPYC)."]}